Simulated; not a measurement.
{"formula": "InTi5Se2S6", "space_group": "C2/m", "property": "magnetic ground state among collinear orders", "method": {"name": "r²SCAN", "program": "dft", "known_error": "On metals with no moment on V to Ni or in an f shell in our tests, it told rightly whether a magnet has a net moment or is an antiferromagnet in 4 of 7, gave moments to 7 of 18 that have no magnetic order, and made weak magnets' moments several times too large. Its competing phases and elements may have used any of our builds. Put on one zero, their energies agreed within 0.13 meV per atom in nine of ten, but about one magnetic run in fifty ended in another state."}, "notes": ["The moments are spins alone, and a site's is that within a sphere whose radius is about 0.4 of its atom's shortest bond.", "A label such as Ti1 counts that element's sites, in the structure's order.", "Without a U, r²SCAN can turn an insulating sulfide or selenide with moments into a metal, as r²SCAN did GaV₄S₈ in our tests, though most such metals had no gap in HSE06 either.", "r²SCAN can give a metal moments that are too large, or that the real one lacks, and can choose the wrong order."], "caution": "Some of these results are doubtful; see the notes after them.", "values": {"magnetic_order": "antiferromagnetic", "kind_of_order_is_decided_in_this_method": false, "net_moment_μB_per_formula_unit": 0.0, "site_moments_μB": {"Ti1": [0.09, -0.09], "Ti2": [0.2, -0.2], "Ti3": [0.57, -0.57]}, "list_of_orders": [{"order": "the ground state's order (spins opposed in none of the Ti3–Ti3 pairs at 3.24 Å and all at 7.07 Å)", "energy_meV_per_magnetic_atom": -3.3}, {"order": "parallel spins", "energy_meV_per_magnetic_atom": 0}, {"order": "another order (0.3 μB on only 1/3 of the Ti)", "energy_meV_per_magnetic_atom": 29}, {"order": "spins opposed in half of the Ti3–Ti3 pairs at 3.24 Å and half at 7.07 Å (0.3 μB on only 2/3 of the Ti)", "energy_meV_per_magnetic_atom": 32}]}, "structure": {"cell": {"a": 17.992, "b": 3.475, "c": 8.992, "beta": 105.57}, "sites": [["In", "2a", 0, 0, 0], ["Ti", "2d", 0, 0.5, 0.5], ["Ti", "4i", 0.1662, 0, 0.4928], ["Ti", "4i", 0.2074, 0, 0.8494], ["Se", "4i", 0.4153, 0, 0.6882], ["S", "4i", 0.078, 0, 0.6572], ["S", "4i", 0.2581, 0, 0.3319], ["S", "4i", 0.3372, 0, 0.0092]], "relaxed_in": "r²SCAN", "starting_structure": "a calculated one, made by putting other elements into a structure from the Materials Project or the Crystallography Open Database and relaxing it with the learned potential PET-OMat"}, "ground_state": {"method": "r²SCAN", "program": "dft", "energy_above_hull_meV_per_atom": 38}, "notes_on_the_results": {"notes": ["By their coarse meshes of k-points, the list's energies can be several meV off.", "The magnetic order is undecided, since the lowest states are too close to rank with confidence. One of them has a net moment of 1.5 μB per formula unit, and the values are for another. Spins are parallel out to 6.95 Å, and opposed in all of the Ti3–Ti3 pairs at 7.07 Å and in none at 8.37 Å. That leaves out the Ti atoms with smaller moments.", "This is the lowest state found from 15 collinear starts. The list's distances and energies, per magnetic atom, are from rougher runs with fewer k-points, on the structure relaxed from parallel spins. With the two compared states relaxed and with the full k-points, this state lies 2.7 meV per magnetic atom below parallel spins. The list leaves out further states, from +36 up. The atoms that count as magnetic here are 2/5 of the Ti."]}}